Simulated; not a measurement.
{"formula": "Sr3Ga3Ge2TaO14", "space_group": "P321", "property": "Pockels effect", "method": {"name": "r²SCAN perturbation theory for χ⁽²⁾, the Raman tensors, the Born charges and the vibrations at Γ, in a clamped cell at 0 K and at low optical frequency", "program": "The DFT code, with our own scripts for combining those by Veithen, Gonze and Ghosez's formula", "known_error": "In our tests on ten bulk crystals with gaps over 1.5 eV in r²SCAN, a main entry was typically 16% from the measured one and 0.6 to 1.3 times it, but three or four times off against films of AlN and GaN, and other entries were rougher."}, "notes": ["r is in Voigt's notation, with x along a and z along c. Symmetry gives the entries that aren't listed, and all change sign in the inverted crystal.", "Each largest value is over all polarisations of the light and directions of the field. The field's sense, which isn't given, is the one that makes r positive, and its parts' signs follow that.", "A field E changes the refractive index n by −n³rE/2.", "A direction in square brackets is a lattice vector's.", "The values leave out spin–orbit coupling.", "The remaining notes are on the crystal's structure and ground state.", "In a wide-gap oxide of Ti, V, Nb, Ta, Mo or W, the gap in r²SCAN is typically 0 to 15% below the measured edge of absorption, by our tests."], "structure": {"cell": {"a": 8.395, "c": 5.118}, "sites": [["Sr", "3e", 0.4248, 0, 0], ["Ga", "3f", 0.7516, 0, 0.5], ["Ge", "2d", "1/3", "2/3", 0.4688], ["Ta", "1a", 0, 0, 0], ["O", "2d", "1/3", "2/3", 0.8038], ["O", "6g", 0.0905, 0.2183, 0.7674], ["O", "6g", 0.1589, 0.6951, 0.3204]], "relaxed_in": "r²SCAN", "starting_structure": "a calculated one from the Materials Cloud three-dimensional crystals database, as copied in the data set Massive Atomic Diversity"}, "values": {"largest_r_pm_per_V": 0.75, "largest_n3r_pm_per_V": 4.52, "largest_n3r_over_the_permittivity_along_the_field_pm_per_V": 0.39, "of_the_largest_r": {"light_polarised": "along [1 −1 −1]", "field": "along [110]", "electrons_part_pm_per_V": 0.34, "ions_part_pm_per_V": 0.4, "clamped_permittivity_along_the_field": 11.5, "vibrations_that_give_most": [{"frequency_cm-1": 334, "part_pm_per_V": 0.26, "kinetic_energy": "75% on O and 20% on Ge"}, {"frequency_cm-1": 119, "part_pm_per_V": -0.21, "kinetic_energy": "83% on Sr"}, {"frequency_cm-1": 173, "part_pm_per_V": 0.21, "kinetic_energy": "37% on O, 32% on Sr, 16% on Ge and 15% on Ga"}]}, "r_pm_per_V": {"r11": 0.66, "r41": 0.25}, "electrons_parts_pm_per_V": {"r11": 0.39, "r41": 0.0}, "ions_parts_pm_per_V": {"r11": 0.28, "r41": 0.25}, "refractive_indices_for_light_polarised": {"across c": 1.815, "along c": 1.877}}, "ground_state": {"method": "r²SCAN", "program": "dft", "energy_above_hull_meV_per_atom": 0, "magnetic_order": "none"}, "notes_on_the_results": {"notes": ["The electrons' response keeps r²SCAN's own gap, which is about 4.3 eV on its k-mesh, though a mesh can miss the band edges. The cell is clamped, as above its acoustic resonances, so the part that a piezoelectric strain adds is left out.", "The product n³r is largest for about the same light and field as r.", "The ratio of n³r to the clamped permittivity along the field is largest for about the same light and field as r."]}, "run_times": {"this_property": ["r²SCAN DFPT Raman tensors and χ⁽²⁾ with their ground state (23 atoms, 12 k-points, 36-point k-mesh for the density and further k-points of its own for the field's response): 2.0 min on 16 vCPUs (AMD EPYC).", "r²SCAN DFPT Γ-point phonons, permittivity and Born charges with their ground state (23 atoms, 36 k-points, further k-points of its own for the field's response): 76 s on 16 vCPUs (AMD EPYC).", "Together these used 52 vCPU-minutes."]}}